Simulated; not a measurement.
{"formula": "LaZn6", "space_group": "Pnma", "property": "electric field gradients and quadrupole couplings", "method": {"name": "r²SCAN", "program": "dft", "known_error": "In our tests on 74 crystals, 83 quadrupole couplings of various elements lay typically 10% from the measured ones, and within 25% four times in five, though small ones can be far off."}, "notes": ["The gradients are for atoms at rest. Vzz is the tensor's principal value of largest size. A coupling is the size of eQVzz/h, for the isotope's tabulated quadrupole moment Q (Stone, IAEA, INDC(NDS)-0833, 2021). A site's number counts its element's sites in the structure's order."], "structure": {"cell": {"a": 8.834, "b": 5.107, "c": 10.723}, "sites": [["La", "4c", 0.2364, 0.25, 0.058], ["Zn", "4c", 0.0749, 0.25, 0.5221], ["Zn", "4c", 0.1933, 0.25, 0.7475], ["Zn", "4c", 0.3672, 0.25, 0.3567], ["Zn", "4c", 0.4507, 0.25, 0.597], ["Zn", "8d", 0.0699, 0.0098, 0.31]], "relaxed_in": "r²SCAN", "starting_structure": "a calculated one from the Alexandria database"}, "values": {"sites": {"La": {"Vzz_1e21_V_per_m2": -3.88, "asymmetry": 0.15, "Vzz_axis": "at 82° to its shortest bond (to Zn)", "isotope": "139La", "quadrupole_coupling_size_MHz": 19.3, "highest_NQR_line_MHz": 4.13}, "Zn1": {"Vzz_1e21_V_per_m2": -3.34, "asymmetry": 0.66, "isotope": "67Zn", "quadrupole_coupling_size_MHz": 9.85, "highest_NQR_line_MHz": 2.76}, "Zn2": {"Vzz_1e21_V_per_m2": -1.89, "asymmetry": 0.06, "isotope": "67Zn", "quadrupole_coupling_size_MHz": 5.58, "highest_NQR_line_MHz": 1.67}, "Zn3": {"Vzz_1e21_V_per_m2": -1.82, "asymmetry": 0.29, "isotope": "67Zn", "quadrupole_coupling_size_MHz": 5.36, "highest_NQR_line_MHz": 1.58}, "Zn4": {"Vzz_1e21_V_per_m2": -3.69, "asymmetry": 0.5, "isotope": "67Zn", "quadrupole_coupling_size_MHz": 10.9, "highest_NQR_line_MHz": 3.12}, "Zn5": {"Vzz_1e21_V_per_m2": 2.63, "asymmetry": 0.09, "isotope": "67Zn", "quadrupole_coupling_size_MHz": 7.77, "highest_NQR_line_MHz": 2.33}}}, "ground_state": {"method": "r²SCAN", "program": "dft", "energy_above_hull_meV_per_atom": 63, "magnetic_order": "none"}, "notes_on_the_results": {"notes": ["At Zn1, Zn2, Zn3, Zn4 and Zn5, a coarser mesh of k-points may change the gradient by up to a quarter, or by 0.04 × 10²¹ V/m² where it is small."]}, "run_times": {"this_property": ["r²SCAN single point with electric field gradients, 2 runs (28 atoms): 23 s (216 k-points) and 27 s (108 k-points) on 16 vCPUs."]}}